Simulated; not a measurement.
{"formula": "Hg3MoTe2F6", "space_group": "C2/m", "property": "magnetic ground state among collinear orders", "method": {"name": "r²SCAN+U+rVV10 (U = 2.7 eV on Mo)", "program": "dft", "known_error": "On oxides and halides with a U in our tests, it told rightly whether a magnet has a net moment or is an antiferromagnet in 158 of 184, missed measured ordered moments by 0.3 μB on average, and gave an order to 10 of 11 that really have none. Its competing phases and elements may have used any of our builds. Put on one zero, their energies agreed within 0.13 meV per atom in nine of ten, but about one magnetic run in fifty ended in another state."}, "notes": ["The moments are spins alone, and a site's is that within a sphere whose radius is about 0.4 of its atom's shortest bond. That holds only a third to three quarters of a 4d or 5d ion's spin.", "The values with spin–orbit coupling rest on a further run, with no atom moved and the spins started along c. All the others leave it out."], "caution": "Some of these results are doubtful; see the notes after them.", "values": {"magnetic_order": "ferromagnetic", "kind_of_order_is_decided_in_this_method": false, "net_moment_μB_per_formula_unit": 2.0, "magnetisation_T": 0.098, "site_moments_μB": {"Mo": 1.09}, "with_spin_orbit": {"sizes_of_spin_moments_μB": {"Mo": 1.09}, "net_spin_moment_μB_per_formula_unit": 2.0}, "without_it_on_the_same_k_points": {"sizes_of_spin_moments_μB": {"Mo": 1.09}, "net_spin_moment_μB_per_formula_unit": 2.0}, "list_of_orders": [{"order": "parallel spins", "energy_meV_per_magnetic_atom": 0}, {"order": "spins opposed in none of the Mo–Mo pairs at 4.90 Å, none at 7.29 Å and all at 7.71 Å", "energy_meV_per_magnetic_atom": 0.0}, {"order": "spins opposed in none of the Mo–Mo pairs at 4.90 Å, all at 7.29 Å and half at 7.71 Å", "energy_meV_per_magnetic_atom": 0.1}, {"order": "spins opposed in all of the Mo–Mo pairs at 4.90 Å, all at 7.29 Å and half at 7.71 Å", "energy_meV_per_magnetic_atom": 0.1}]}, "structure": {"cell": {"a": 13.592, "b": 7.293, "c": 4.9, "beta": 100.28}, "sites": [["Hg", "2a", 0, 0, 0], ["Hg", "4f", 0.25, 0.25, 0.5], ["Mo", "2d", 0, 0.5, 0.5], ["Te", "4i", 0.1989, 0, 0.1026], ["F", "4i", 0.3977, 0, 0.7311], ["F", "8j", 0.0739, 0.2961, 0.7133]], "relaxed_in": "r²SCAN+U+rVV10 (U = 2.7 eV on Mo)", "starting_structure": "a calculated one from the Alexandria database"}, "ground_state": {"method": "r²SCAN+U+rVV10", "program": "dft", "energy_above_hull_meV_per_atom": 0}, "notes_on_the_results": {"notes": ["By their coarse meshes of k-points, the list's energies can be several meV off.", "The lowest orders that were compared lie within 1 meV per magnetic atom of each other, so in this method the crystal would order only below about 10 K, if at all, unless other pairs of spins couple more strongly.", "The magnetic order is undecided, since the lowest states are too close to rank with confidence. One of them has opposed spins and no net moment, and the values are for another.", "This is the lowest state found from 11 collinear starts. The list's distances and energies, per Mo, are from rougher runs with fewer k-points, on the structure relaxed from parallel spins. With the full k-points, and relaxed only where that promised a gain, the best other state lies within 0.1 meV per Mo of it. The gap depends on the order: in r²SCAN+U+rVV10 and on the same k-points, another state, with opposed spins and no net moment, has a gap that is 0.15 eV wider. The list leaves out further states, from +0.3 up.", "The electrons with a U may settle in several states, and this is the lowest that a search found in this cell.", "The gap in r²SCAN+U+rVV10 may be too narrow, but a U on Mo or W can also open a gap in a crystal that is really a metal."]}}